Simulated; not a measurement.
{"formula": "K2AlF5·H2O", "space_group": "Cmcm", "property": "lattice thermal conductivity", "of": {"temperature_K": 300}, "method": {"name": "the phonons' Boltzmann equation with three-phonon, four-phonon and isotope scattering, and wave-like tunnelling between branches, on forces from r²SCAN", "program": "The DFT code, phono3py 4.13 and FourPhonon 1.3, with our own scripts for the force constants", "known_error": "In our tests near 300 K, some in PBEsol, crystals that were too anharmonic for this method or had imaginary modes came out at 0.3 to 4 times the measured value."}, "notes": ["An element's sites are numbered in the order in which the structure lists them.", "Wavevectors q are in the reciprocal axes of the conventional cell.", "The remaining notes are on the crystal's structure and ground state.", "The gap in r²SCAN is typically 20 to 30% too narrow, by our tests."], "caution": "Some of these results are doubtful; see the notes after them.", "values": {"conductivity_W_per_m_K": null}, "structure": {"cell": {"a": 9.045, "b": 7.992, "c": 7.489}, "sites": [["K", "8g", 0.2161, 0.2809, 0.25], ["Al", "4a", 0, 0, 0], ["O", "4c", 0, 0.5315, 0.25], ["H", "8f", 0, 0.3938, 0.6474], ["F", "4c", 0, 0.0016, 0.25], ["F", "8e", 0.1967, 0, 0], ["F", "8f", 0, 0.2238, 0.5]], "relaxed_in": "r²SCAN", "starting_structure": "a measured one from the Crystallography Open Database"}, "ground_state": {"method": "r²SCAN", "program": "dft", "energy_above_hull_meV_per_atom": 0, "magnetic_order": "none"}, "notes_on_the_results": {"notes": ["The conductivity isn't settled, since at 300 K the calculated widths of its phonons are on average 25.3% of their frequencies, counting none as over 100%, and we trust this perturbation theory only up to 8%. Without four-phonon scattering, whose calculated rates are unsure once they are so high, the mean width would be 9.6%. The fitted force constants give no imaginary phonon.", "The solution itself came to 1.24 W/(m K), as a mean over directions. That and the figures below may be far off, and count as no values. In our tests, crystals that were too anharmonic mostly came out at 0.4 to 0.9 times their measured conductivities, but CuI at 4 times. The force constants were fitted to the forces in 64 randomly displaced supercells, with Born charges found by perturbation theory with r²SCAN.", "By direction, the solution came to 0.57 W/(m K) along a, 0.93 along b and 2.22 along c.", "The heat capacity is 2.49 MJ/(m³ K). In displacements as large as classical thermal motion's, the cubic forces are 20% of the harmonic ones. The strongest bonds set that figure, which says little of a loosely held atom. Over all the modes, most of which carry little heat, the phonons' widths are on average 25.3% of their frequencies, and would be 9.6% without four-phonon scattering. Four-phonon collisions make 36% of the scattering of those that carry the heat.", "Half of the heat is carried by phonons below 330 cm⁻¹, and nine tenths below 467, in a spectrum that reaches 3631 and whose widest gap runs from 1694 to 3572. Half is carried by free paths of over 0.85 nm, in modes that hold 4.6% of the heat capacity. Half is carried by phonons that are faster than 2.5 km/s, and half by those that live longer than 0.33 ps. These medians follow whichever modes still carry the heat, so more scattering can raise them. Those figures are of the mean over directions. In the worst one, half of the heat is carried by modes that hold 1.8% of the heat capacity, and the carriers' velocities have a median component that way of 1.2 km/s, and their lifetimes a median of 0.33 ps. In the best, those are 3.2%, 2.7 km/s and 0.34 ps.", "By frequency, 71% of the heat is carried below 400 cm⁻¹, and from there, in steps of 100 cm⁻¹, the shares are 24 and 4%, with 1% above 600. By branch, counted from the lowest at each wavevector, the first 6 carry 3, 2, 5, 4, 1 and 1%, and the other 60 together 84%.", "These are the 8 modes with the largest shares of the heat on this mesh of 250 wavevectors, each with its number of equivalent wavevectors, its frequency, speed and lifetime, and their joint share: branch 43 at q = (4/5, 1/5, 2/5), ×8, 408 cm⁻¹, 5.7 km/s, 0.40 ps, 1.4%; branch 40 at q = (2/5, 1/5, 1/5), ×8, 360 cm⁻¹, 4.9 km/s, 0.46 ps, 1.2%; branch 39 at q = (3/5, 1/5, 1/5), ×8, 355 cm⁻¹, 4.9 km/s, 0.43 ps, 1.2%; branch 40 at q = (1/5, 2/5, 1/5), ×8, 360 cm⁻¹, 5.2 km/s, 0.38 ps, 1.1%; branch 45 at q = (2/5, 1/5, 2/5), ×8, 421 cm⁻¹, 5.3 km/s, 0.41 ps, 1.1%; branch 39 at q = (4/5, 1/5, 1/5), ×8, 352 cm⁻¹, 4.9 km/s, 0.40 ps, 1.1%; branch 40 at q = (2/5, 2/5, 1/5), ×8, 359 cm⁻¹, 4.8 km/s, 0.43 ps, 1.1%; branch 39 at q = (1/5, 3/5, 1/5), ×8, 354 cm⁻¹, 5.0 km/s, 0.37 ps, 1.0%. The modes nearest Γ also stand for the longer waves that the mesh misses, so their shares, and those of the lowest frequencies, depend on the mesh. The four-phonon rates are sampled at random, so the lifetime and share of a mode that is scattered mostly that way can be far off.", "It would be 34% higher without four-phonon scattering, the same with one isotope of each element, and 1% lower by relaxation times, which treat every collision as resisting the flow. Tunnelling between modes gives 66% of it, or 0.82 W/(m K), which is left out of the shares of the heat above. In grains of 100 nm, whose walls scatter every phonon, it is 1.24 W/(m K), or 100% as much. That includes 0.82 W/(m K) of tunnelling, which was calculated again with the walls' scattering added to the modes' widths. Of the heat in those grains, tunnelling aside, half is carried below 330 cm⁻¹ and nine tenths below 467, and the lowest three branches carry 9%. With tunnelling, the conductivity within such a grain is 0.57 W/(m K) along a, 0.93 along b and 2.21 along c. Tunnelling isn't calculated again for the mean values without four-phonon scattering and with one isotope of each element, but is held at 0.82 W/(m K).", "By the fitted force constants, the lowest optical mode at Γ is 27 cm⁻¹, with 80% of its kinetic energy on F (40% on F2 and 35% on F3) and 19% on K; and the lowest mode of the waves that double the cell, at the zone-boundary point q = (1, 0, 0), is 13 cm⁻¹, with 76% of its kinetic energy on F (41% on F2 and 18% on F3) and 15% on K. Under 40 cm⁻¹ the fit can be off by tens of cm⁻¹, and can hide a weak instability. A mode can be low because its atoms are heavy, so these shares needn't show which atom is held most loosely.", "At 300 K its phonons are strongly damped. Heat then also shifts their frequencies, which is left out, and can change the value by a third or more. The widths and the four-phonon share may be too high, and the conductivity too low, since the crystal has stiff bonds, with phonons up to 3631 cm⁻¹, and where such bonds swing, as in a molecular ion, this method can overstate four-phonon scattering. Hydrogen's zero-point motion is large, and its effect on the force constants is left out. In our test, r²SCAN gave LiH 1.5 times its measured conductivity, and NaH 3 times a pressed pellet's.", "In its harmonic spectrum, by frozen waves, a mode at Γ or on the zone's boundary is too soft, beside the calculation's noise, to be sure of its frequency or that it's real."]}, "run_times": {"this_property": ["Drawing of randomly displaced supercells: 3 s on 4 vCPUs (AMD EPYC).", "r²SCAN single point, 56 runs: from 7 s (66 atoms, 2×2×2 k-mesh) to 23 s (110 atoms, 2×2×2 k-mesh) on 16 vCPUs (AMD EPYC), summing to 12 min.", "r²SCAN single point, 12 runs: from 17 s to 23 s (both of those: 66 atoms, 4 k-points) on 4 vCPUs (AMD EPYC), summing to 4.2 min.", "r²SCAN DFPT permittivity and Born charges with their ground state (22 atoms, 36 k-points, further k-points of its own for the field's response): 14 s on 16 vCPUs (AMD EPYC).", "phono3py and FourPhonon, phonon Boltzmann transport with three-phonon scattering and randomly sampled four-phonon processes, after a fit of force constants to given forces (22 atoms, 250 three-phonon q-points): 3.8 min on 16 vCPUs (AMD EPYC).", "Together these used 4.6 vCPU-hours."]}}